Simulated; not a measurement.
{"formula": "C13H13CuN3O3", "space_group": "P2_1", "property": "band gap", "method": {"name": "HSE06, without phonons or spin–orbit coupling", "program": "dft", "known_error": "In our tests on nine magnetic oxides of copper, HSE06's gap was always wider than the measured one, by 1.4 eV on average."}, "notes": ["Excitations within a partly filled d shell can absorb light far below this gap.", "The remaining notes are on the crystal's structure and ground state.", "r²SCAN makes azides too stable beside N₂. So an azide can seem stable though the real one would release energy by giving off N₂.", "r²SCAN binds monovalent Cu in oxides too weakly against divalent Cu and the metal, by about 0.1 eV for each Cu atom in our test against measurement. So it makes Cu₂O unstable against CuO and Cu, though the real one is stable.", "r²SCAN+rVV10 can choose the wrong magnetic order, or give one to a crystal that really has none."], "caution": "The crystal's structure or ground state is in some doubt; see the notes after the results.", "values": {"band_gap_eV": 3.02, "gap_type": "direct", "valence_top_at": "Γ", "conduction_bottom_at": "Γ", "least_direct_gap_eV": 3.02, "sizes_of_the_largest_moments_within_atomic_spheres_μB": {"Cu": 0.72}}, "structure": {"cell": {"a": 7.534, "b": 6.148, "c": 14.451, "beta": 104.49}, "sites": [["N", "2a", 0.0579, 0, 0.028], ["N", "2a", 0.1893, 0.9979, 0.0018], ["N", "2a", 0.3245, 0.9958, 0.9719], ["H", "2a", 0.0005, 0.7023, 0.7876], ["H", "2a", 0.0954, 0.6806, 0.6881], ["H", "2a", 0.1113, 0.6723, 0.5169], ["H", "2a", 0.1174, 0.834, 0.3616], ["H", "2a", 0.1534, 0.336, 0.7848], ["H", "2a", 0.1874, 0.3659, 0.6313], ["H", "2a", 0.1617, 0.4944, 0.9322], ["H", "2a", 0.2114, 0.8316, 0.7898], ["H", "2a", 0.2139, 0.8158, 0.2098], ["H", "2a", 0.3416, 0.0379, 0.5912], ["H", "2a", 0.3641, 0.4705, 0.7915], ["H", "2a", 0.4251, 0.0131, 0.4369], ["H", "2a", 0.4303, 0.1761, 0.2808], ["Cu", "2a", 0.494, 0.7397, 0.9974], ["C", "2a", 0.1291, 0.6865, 0.7661], ["C", "2a", 0.1784, 0.5274, 0.4994], ["C", "2a", 0.1857, 0.6905, 0.3438], ["C", "2a", 0.221, 0.3574, 0.5628], ["C", "2a", 0.2322, 0.4844, 0.8093], ["C", "2a", 0.2232, 0.5171, 0.4102], ["C", "2a", 0.2395, 0.6815, 0.2601], ["C", "2a", 0.3088, 0.1699, 0.5401], ["C", "2a", 0.314, 0.3278, 0.3873], ["C", "2a", 0.3289, 0.494, 0.2372], ["C", "2a", 0.3552, 0.1557, 0.4542], ["C", "2a", 0.3628, 0.3198, 0.2991], ["C", "2a", 0.3889, 0.4889, 0.1464], ["O", "2a", 0.2754, 0.4904, 0.9118], ["O", "2a", 0.4023, 0.6709, 0.1081], ["O", "2a", 0.4211, 0.3044, 0.1157]], "relaxed_in": "r²SCAN+rVV10", "starting_structure": "a measured one from the Crystallography Open Database"}, "ground_state": {"method": "r²SCAN+rVV10", "program": "dft", "energy_above_hull_meV_per_atom": 249, "band_gap_eV": 1.24, "magnetic_order": "ferromagnetic", "kind_of_order_is_decided_in_this_method": false}, "notes_on_the_results": {"notes": ["Both edges belong to the minority spin.", "The remaining notes are on the crystal's structure and ground state.", "Its volume ends 7% smaller than in the measured structure from which it began. The calculation leaves out thermal and zero-point expansion.", "The magnetic order is undecided, since the lowest states are too close to rank with confidence.", "The gap depends on the order: in r²SCAN+rVV10 and on the same k-points, another state, with opposed spins and no net moment, has a gap that is 0.13 eV wider."]}, "run_times": {"this_property": ["HSE06 single point with band energies (66 atoms, 12 k-points, bands at 6 k-points, spin-polarised): 69 s on 32 vCPUs (AMD EPYC)."]}}